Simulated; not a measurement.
{"formula": "SrZnAsF", "space_group": "P4/nmm", "property": "point defect", "of": {"defect": "C on As's site"}, "method": {"name": "HSE06 supercell at one k-point, with the atoms held where r²SCAN left them after a search in PBEsol, and corrected for its size", "program": "VASP 6.6.1, with our DFT code for the band gap and the permittivities, and pydefect 0.10.1 for the correction", "known_error": "Only two deep acceptors' levels were checked, which were 0.06 and 0.13 eV deeper than measured; it binds localised holes less deeply than our study in r²SCAN, by up to 2 eV in the widest gaps."}, "notes": ["Charges from +1 to −1 were calculated, in a supercell of 64 atoms whose images lie 11.6 Å apart. There, at one mean-value k-point, away from Γ, VASP relaxed seven defect structures with PBEsol, and then, with r²SCAN, the best at each charge that the defect held. A relaxation stops, often at its first step in the second functional, once it is predicted to gain under 4 meV more in the first or 8 meV in the second, and that gain is counted. One that runs out of steps may have up to 50 meV left. The size correction (after Kumagai and Oba) uses a static permittivity of 13.1 to 17.0 by axis.", "Only the nearest neighbours are listed, so longer bonds may be left out."], "structure": {"origin_choice": 2, "cell": {"a": 4.099, "c": 9.124}, "sites": [["Sr", "2c", 0.25, 0.25, 0.3468], ["Zn", "2a", 0.75, 0.25, 0], ["As", "2c", 0.25, 0.25, 0.8318], ["F", "2b", 0.75, 0.25, 0.5]], "relaxed_in": "r²SCAN", "starting_structure": "a calculated one from the Materials Project"}, "values": {"host_band_gap_eV": 1.5, "stable_charges": [0, -1], "further_charges_may_be_stable": true, "transition_levels": [{"charges": "0/-1", "above_valence_band_eV": 0.4, "below_conduction_band_eV": 1.1}]}, "ground_state": {"method": "r²SCAN", "program": "our DFT code", "energy_above_hull_meV_per_atom": 0, "magnetic_order": "none"}, "notes_on_the_results": {"notes": ["VASP then ran HSE06 on two of the defect's structures and on the perfect cell, with the atoms held. Those are the states that were stable in r²SCAN or might become so, and the hybrid hasn't tested any other charge. The valence-band top is the perfect cell's highest level, moved by r²SCAN's step from its k-point to the true top, and the gap of 1.5 eV is HSE06's by our DFT code.", "As the Fermi level rises through the gap, the defect's charge goes from 0 to −1. (0/−1) lies 0.40 eV above the valence-band top and 1.10 eV below the conduction-band bottom. No positive state was found to be stable in the gap (but no starting structure put a second hole into the first one's distortion).", "Counting from the valence-band top, the study from r²SCAN's energies, in the same gap, has (0/−1) at 0.40 eV. That study's energy at a charge of 0 isn't plain r²SCAN's, whose self-interaction tends to spread a carrier. The trapped hole's energy is taken from its orbital, as calculated in the same structure without that carrier.", "At a charge of −1, it has 4 Zn at 2.13 Å and 4 Sr at 3.38 Å, where As had 4 Zn at 2.56 Å and 4 Sr at 3.32 Å. At a charge of 0, with one unpaired electron and 64% of the atoms' spin on one C, it has 4 Zn at 2.10 Å, where As had 4 Zn at 2.56 Å and 4 Sr at 3.32 Å (of which 4 Sr are now 3.61 Å away), and lies 0.5 Å off the site.", "With self-interaction taken out, the study in r²SCAN traps a hole 0.40 eV from the valence-band top, at a charge of 0. Methods can differ by half an eV or more on such a carrier, even on one structure.", "The remaining notes are on the crystal's structure and ground state.", "At its size, the gap in r²SCAN is typically 20 to 40% too narrow, by our tests, and can be under half the real one."]}, "run_times": {"this_property": ["Our DFT code, r²SCAN single point (8 atoms, 64 k-points): 6 s on 4 vCPUs (AMD EPYC).", "Our DFT code, HSE06 single point (8 atoms, 147 k-points): 24 s on 16 vCPUs (AMD EPYC).", "Our DFT code, r²SCAN single point with band energies (8 atoms, 128 k-points, bands at 4 k-points): 12 s on 4 vCPUs (Intel Xeon).", "Our DFT code, r²SCAN DFPT Γ-point phonons, permittivity and Born charges with their ground state (8 atoms, 144 k-points, 1,152-point k-mesh for the density and further k-points of its own for the field's response): 74 s on 16 vCPUs (AMD EPYC).", "pydefect, finite-size charge corrections, 10 runs: 2 to 3 s each on 4 vCPUs (Intel Xeon), summing to 22 s.", "Its runs, timed or not, include those on the perfect crystal, and the semilocal search for the defect's structures."]}}